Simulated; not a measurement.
{"formula": "CsNaTiO3", "space_group": "Cmcm", "property": "point defect", "of": {"defect": "N on O's site", "site": ["O", "8e", 0.2885, 0, 0]}, "method": {"name": "DD-RSH-CAM supercell at one k-point, with the atoms held where r²SCAN left them after a search in PBEsol, and corrected for its size", "program": "VASP 6.6.1, with our DFT code for the band gap and the permittivities, and pydefect 0.10.1 for the correction", "known_error": "Four deep acceptors' levels were 0.4 to 1.2 eV deeper than measured."}, "notes": ["Only the nearest neighbours are listed, so longer bonds may be left out.", "The remaining notes are on the crystal's structure and ground state.", "In a wide-gap oxide of Ti, V, Nb, Ta, Mo or W, the gap in r²SCAN is typically 0 to 15% below the measured edge of absorption, by our tests."], "caution": "Some of these results are doubtful; see the notes after them.", "values": {"host_band_gap_eV": 7.2, "stable_charges": [2, 1, 0, -1], "transition_levels": [{"charges": "+2/+1", "above_valence_band_eV": 2.57, "below_conduction_band_eV": 4.62}, {"charges": "+1/0", "above_valence_band_eV": 3.16, "below_conduction_band_eV": 4.04}, {"charges": "0/-1", "above_valence_band_eV": 3.62, "below_conduction_band_eV": 3.57}]}, "structure": {"cell": {"a": 6.007, "b": 11.207, "c": 5.627}, "sites": [["Cs", "4c", 0, 0.2317, 0.25], ["Na", "4c", 0, 0.9265, 0.25], ["Ti", "4c", 0, 0.5484, 0.25], ["O", "4c", 0, 0.7045, 0.25], ["O", "8e", 0.2885, 0, 0]], "relaxed_in": "r²SCAN", "starting_structure": "a calculated one from the Materials Project"}, "ground_state": {"method": "r²SCAN", "program": "our DFT code", "energy_above_hull_meV_per_atom": 0, "magnetic_order": "none"}, "notes_on_the_results": {"notes": ["Charges from +3 to −1 were calculated, in a supercell of 72 atoms whose images lie 11.2 Å apart. There, at one mean-value k-point, away from Γ, VASP relaxed 15 defect structures with PBEsol, and then, with r²SCAN, the best at each charge that the defect held. A relaxation stops, often at its first step in the second functional, once it is predicted to gain under 4 meV more in the first or 8 meV in the second, and that gain is counted. One that runs out of steps may have up to 50 meV left. The size correction (after Kumagai and Oba) uses a static permittivity of 7.4 to 16.1 by axis. Of two sites it is on the one that is lowest at a charge of −1, by 0.46 eV in PBEsol. Its other charges were started only there, and on another site its levels may differ.", "VASP then ran DD-RSH-CAM on five of the defect's structures and on the perfect cell, with the atoms held. Those are the states that were stable in r²SCAN or might become so, and the hybrid hasn't tested any other charge. The valence-band top is the perfect cell's highest level, moved by r²SCAN's step from its k-point to the true top, and the gap of 7.2 eV is DD-RSH-CAM's by our DFT code. DD-RSH-CAM's share of exact exchange falls from 100% at short range to 29% at long range, which is the inverse of the crystal's electronic permittivity, and is half way between at 0.4 Å. Where a band edge is made of d levels whose shell isn't full, DD-RSH-CAM's gap can be far too wide: by 1 to 3 eV in the monoxides from MnO to NiO (Liu et al., 2020, J. Phys.: Condens. Matter 32, 015502). In our tests it is 0.7 eV too wide in TiO₂, whose shell is empty, and in LiCoO₂, whose cobalt has no moment, it is 6.5 eV where HSE06 gives 4.2.", "As the Fermi level rises through the gap, the defect's charge goes from +2 to +1, then 0, then −1. (+2/+1) lies 2.57 eV above the valence-band top and 4.62 eV below the conduction-band bottom. (+1/0) lies 3.16 eV above the valence-band top and 4.04 eV below the conduction-band bottom. (0/−1) lies 3.62 eV above the valence-band top and 3.57 eV below the conduction-band bottom.", "Counting from the valence-band top, the study from r²SCAN's energies, in HSE06's gap of 5.2 eV, has (+2/+1) at 1.22 eV; (+1/0) at 1.72 eV; (0/−1) at 2.23 eV. That puts (+2/+1) 3.94 eV, (+1/0) 3.44 eV and (0/−1) 2.94 eV below HSE06's conduction-band bottom.", "At a charge of −1, it has 2 Ti at 1.91 Å and 2 Na at 2.38 Å, where O had 2 Ti at 1.97 Å and 2 Na at 2.38 Å. At a charge of 0, with one unpaired electron and 69% of the atoms' spin on one N, it has 2 Ti at 2.04 Å and 2 Na at 2.41 Å, where O had 2 Ti at 1.97 Å and 2 Na at 2.38 Å. At a charge of +1, it has 1 O at 1.57 Å and 2 Ti at 1.97 Å, where O had 2 Ti at 1.97 Å and 2 Na at 2.38 Å (of which 2 Na are now 2.90 Å away), and lies 0.6 Å off the site. At a charge of +2, with one unpaired electron and 86% of the atoms' spin on one N and one O, it has 1 O at 1.40 Å and 2 Ti at 2.04 Å, where O had 2 Ti at 1.97 Å and 2 Na at 2.38 Å (of which 2 Na are now 3.03 Å away), and lies 0.6 Å off the site.", "At a charge of +2, DD-RSH-CAM leaves a force of 0.8 eV/Å, net of any in the perfect cell, on an atom, so that state might gain up to some tenths of an eV by relaxing."]}, "run_times": {"this_property": ["Our DFT code, r²SCAN DFPT permittivity and Born charges with their ground state (12 atoms, 48 k-points, further k-points of its own for the field's response): 11 s on 16 vCPUs (AMD EPYC).", "Our DFT code, RPA@r²SCAN dielectric matrix at one q-point with its ground state (12 atoms, 4 k-points, 790 empty bands, 150 eV screening cutoff): 12 s on 16 vCPUs (Intel Xeon).", "Our DFT code, DD-RSH-CAM single point (12 atoms, 36 k-points): 27 s on 16 vCPUs (Intel Xeon).", "Our DFT code, DD-RSH-CAM's screened stand-in single point with band energies, 2 runs (12 atoms, 36 k-points, bands at 1 k-point): 37 to 55 s each on 16 vCPUs (Intel Xeon).", "Our DFT code, r²SCAN single point (12 atoms, 48 k-points): 11 s on 4 vCPUs (Intel Xeon).", "Our DFT code, HSE06 single point with band energies, 2 runs (12 atoms, 36 k-points, bands at 1 k-point): 20 s each on 16 vCPUs (AMD EPYC).", "Our DFT code, r²SCAN single point with band energies (12 atoms, 90 k-points, bands at 4 k-points): 15 s on 4 vCPUs (Intel Xeon).", "Our DFT code, r²SCAN DFPT Γ-point phonons, permittivity and Born charges with their ground state (12 atoms, 48 k-points, further k-points of its own for the field's response): 19 s on 16 vCPUs (AMD EPYC).", "pydefect, finite-size charge corrections, 20 runs: 1 to 3 s each on 4 vCPUs, summing to 43 s.", "Its runs, timed or not, include those on the perfect crystal, and the semilocal search for the defect's structures."]}}